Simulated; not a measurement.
{"formula": "Sc2Ni3IrSi4", "space_group": "P-4m2", "property": "electric field gradients and quadrupole couplings", "method": {"name": "r²SCAN", "program": "our DFT code", "known_error": "These runs use's own PAW data, which differ from the ground state's."}, "notes": ["The gradients are for atoms at rest. Vzz is the tensor's principal value of largest size. A coupling is the size of eQVzz/h, for the isotope's tabulated quadrupole moment Q (Stone, IAEA, INDC(NDS)-0833, 2021). A site's number counts its element's sites in the structure's order.", "Spin–orbit coupling is left out, which can move the gradients at and beside Ir. In our tests it moved some heavy elements' by next to nothing, and Bi's in Bi₂Se₃ by over half."], "caution": "Some of these results are doubtful; see the notes after them.", "structure": {"cell": {"a": 3.815, "c": 9.635}, "sites": [["Sc", "2g", 0, 0.5, 0.2592], ["Ni", "1a", 0, 0, 0], ["Ni", "2g", 0, 0.5, 0.6278], ["Ir", "1b", 0.5, 0.5, 0], ["Si", "1c", 0.5, 0.5, 0.5], ["Si", "1d", 0, 0, 0.5], ["Si", "2g", 0, 0.5, 0.857]], "relaxed_in": "r²SCAN", "starting_structure": "a calculated one from the Alexandria database"}, "values": {"sites": {"Sc": {"Vzz_1e21_V_per_m2": 1.55, "asymmetry": 0.09, "isotope": "45Sc", "quadrupole_coupling_size_MHz": 8.23, "highest_NQR_line_MHz": 1.76}, "Ni1": {"Vzz_1e21_V_per_m2": -1.78, "asymmetry": 0.0, "isotope": "61Ni", "quadrupole_coupling_size_MHz": 6.96, "highest_NQR_line_MHz": 3.48}, "Ni2": {"Vzz_1e21_V_per_m2": -0.78, "asymmetry": 0.68, "isotope": "61Ni", "quadrupole_coupling_size_MHz": 3.05, "highest_NQR_line_MHz": 1.64}, "Ir": {"Vzz_1e21_V_per_m2": -5.36, "asymmetry": 0.0, "Vzz_axis": "along c", "isotope": "191Ir", "quadrupole_coupling_size_MHz": 106, "highest_NQR_line_MHz": 52.9}, "Si1": {"Vzz_1e21_V_per_m2": -2.75, "asymmetry": 0.0}, "Si2": {"Vzz_1e21_V_per_m2": -2.55, "asymmetry": 0.0}, "Si3": {"Vzz_1e21_V_per_m2": 2.24, "asymmetry": 0.82}}}, "ground_state": {"method": "r²SCAN", "program": "our DFT code", "energy_above_hull_meV_per_atom": 0, "magnetic_order": "none"}, "notes_on_the_results": {"notes": ["By Löwdin's projections in our DFT code, Ir's d orbitals hold 8.13 electrons, and dxy + dx²−y² − (dxz + dyz)/2 − dz² is −0.04, with z along the axis of Vzz. These counts move charge from anions to cations, so they compare only between sites with like neighbours, and to about 0.03 electron. A positive imbalance makes Vzz more positive, but uneven p orbitals, which aren't counted, often outweigh it.", "The gradient at Ir is less sure than the known error says.", "The gradient at Ni1 and Ni2 is less sure than the known error says. In our repeats of gradients over 0.3 × 10²¹ V/m² that passed our other checks, our DFT code's and VASP's sizes differed by over a quarter at 17 of 48 sites of Ni, against 4% of the sites of most other elements.", "At Sc, Ni1, Ni2, Si1, Si2 and Si3, a coarser mesh of k-points may change the gradient by up to a quarter, or by 0.04 × 10²¹ V/m² where it is small.", "Where the asymmetry is near 1, Vzz's sign and axis say little."]}, "run_times": {"this_property": ["Our DFT code, r²SCAN single point with electric field gradients (10 atoms, 2,700 k-points): 1.9 min on 4 vCPUs (Intel Xeon).", "Our DFT code, r²SCAN single point with electric field gradients on a coarser k-mesh as a check (10 atoms, 1,352 k-points): 66 s on 4 vCPUs (Intel Xeon).", "Our DFT code, r²SCAN single point (10 atoms, 648 k-points): 36 s on 4 vCPUs (AMD EPYC).", "Together these used 15 vCPU-minutes."]}}